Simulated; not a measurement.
{"formula": "PdCu3Zn6", "space_group": "P2_1/m", "property": "plasma frequency and Fermi velocity", "method": {"name": "r²SCAN", "program": "The DFT code and BoltzTraP2 26.3.1", "known_error": "In our tests on 28 metals, its plasma frequencies missed the measured ones by 13% in the median and were mostly too high, most of all in the magnets Fe and FeSn, at 1.7 and 2.6 times the measured."}, "notes": ["BoltzTraP2 interpolated the bands from 12672 irreducible k-points. The sums over the Fermi surface are at 300 K, without spin–orbit coupling. The plasma frequency is Drude's, unscreened. All electrons are taken to have one mean free path λ, which isn't calculated. Correlations that make electrons heavier are left out."], "caution": "The crystal's structure or ground state is in some doubt; see the notes after the results.", "structure": {"cell": {"a": 7.846, "b": 3.918, "c": 8.544, "beta": 96.41}, "sites": [["Pd", "2e", 0.0611, 0.25, 0.3918], ["Cu", "2e", 0.2538, 0.25, 0.0112], ["Cu", "2e", 0.4459, 0.25, 0.5988], ["Cu", "2e", 0.6526, 0.25, 0.1897], ["Zn", "2e", 0.1566, 0.25, 0.7072], ["Zn", "2e", 0.3711, 0.25, 0.305], ["Zn", "2e", 0.54, 0.25, 0.8973], ["Zn", "2e", 0.7434, 0.25, 0.487], ["Zn", "2e", 0.8425, 0.25, 0.7952], ["Zn", "2e", 0.9443, 0.25, 0.093]], "relaxed_in": "r²SCAN", "starting_structure": "a calculated one from the Alexandria database"}, "values": {"plasma_frequency_eV": 7.36, "rms_fermi_velocity_1e5_m_per_s": 10.3, "resistivity_times_mean_free_path_1e-16_ohm_m2": 9.73, "lowest_plasma_frequency_eV": 6.58, "highest_plasma_frequency_eV": 7.75, "resistivity_times_mean_free_path_along_best_axis_1e-16_ohm_m2": 8.94, "resistivity_times_mean_free_path_along_worst_axis_1e-16_ohm_m2": 11.3}, "ground_state": {"method": "r²SCAN", "program": "dft", "energy_above_hull_meV_per_atom": 31, "magnetic_order": "none"}, "notes_on_the_results": {"notes": ["The plasma frequency is 7.75 eV along b, 7.70 at 7° from a and 6.58 at 7° from the normal to the ab plane, with a root mean square of 7.36. On their own k-mesh, these sums have 0.26 states per eV and atom at the Fermi level.", "The resistivity times λ is 8.94 × 10⁻¹⁶ Ω m² along b, 9.22 at 9° from a and 11.3 at 9° from the normal to the ab plane, with a harmonic mean of 9.73.", "The remaining notes are on the crystal's structure and ground state.", "Started from a learned potential's guess instead, DFT relaxes the crystal into another form, with space group P2_1/m and 13.03 Å³ per atom, which is 8 meV per atom lower, and which the energy above the hull doesn't count."]}, "run_times": {"this_property": ["r²SCAN single point with band energies, 34 runs (20 atoms, 180 k-points): from 35 s (bands at 88 k-points) to 2.3 min (bands at 745 k-points) on 16 vCPUs, summing to 49 min.", "BoltzTraP2, band interpolation and Boltzmann transport, 4 runs (20 atoms, 8 bands): from 10 s (88 irreducible k-points) to 20 s (1,596 irreducible k-points) on 4 vCPUs (AMD EPYC), summing to 55 s.", "BoltzTraP2, band interpolation and Boltzmann transport, 2 runs (20 atoms, 8 bands): 78 s (4,522 irreducible k-points) and 8.3 min (12,672 irreducible k-points) on 32 vCPUs.", "Together these used 18 vCPU-hours."]}}